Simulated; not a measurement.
{"formula": "TiNi6Ga", "space_group": "P4/mmm", "property": "magnetic ordering temperature, exchange couplings and magnons", "method": {"name": "r²SCAN linear response, with a classical Monte Carlo", "program": "The DFT code and UppASD 6.0.2"}, "notes": ["The spins are turned slightly, with all the electrons free to relax, and the energy is mapped on E = −Σ J e·e over pairs of unit vectors, so a positive J favours parallel spins.", "The Curie–Weiss temperature is much rougher than an ordering temperature, and can have the wrong sign where couplings compete.", "A coupling's neighbours are the number of such pairs that an atom of its first site has, on average.", "An element's sites are numbered as they come in the structure."], "caution": "Some of these results are doubtful; see the notes after them.", "structure": {"cell": {"a": 3.568, "c": 7.042}, "sites": [["Ti", "1a", 0, 0, 0], ["Ni", "1c", 0.5, 0.5, 0], ["Ni", "1d", 0.5, 0.5, 0.5], ["Ni", "4i", 0, 0.5, 0.2521], ["Ga", "1b", 0, 0, 0.5]], "relaxed_in": "r²SCAN", "starting_structure": "a calculated one from the Materials Project"}, "values": {"curie_temperature_K": 29, "mean_field_temperature_K": 33, "curie_weiss_temperature_K": 33, "model_keeps_the_order": true, "magnon_bandwidth_meV": 210, "spin_wave_stiffness_meV_Å2": 562, "exchange_stiffness_pJ_per_m": 1.4, "mean_spins_with_what_they_induce_μB": {"Ni2": 0.18, "Ni3": 0.1}, "chief_couplings": [{"pair": "Ni2–Ni3", "distance_Å": 2.5, "neighbours": 8, "J_meV": 1.15}, {"pair": "Ni2–Ni3", "distance_Å": 4.35, "neighbours": 16, "J_meV": -0.1}, {"pair": "Ni2–Ni3", "distance_Å": 5.59, "neighbours": 8, "J_meV": 0.11}, {"pair": "Ni2–Ni3", "distance_Å": 7.53, "neighbours": 8, "J_meV": 0.13}, {"pair": "Ni3–Ni3", "distance_Å": 2.52, "neighbours": 4, "J_meV": 0.45}, {"pair": "Ni3–Ni3", "distance_Å": 3.49, "neighbours": 1, "J_meV": 0.08}, {"pair": "Ni3–Ni3", "distance_Å": 3.55, "neighbours": 1, "J_meV": 0.06}, {"pair": "Ni3–Ni3", "distance_Å": 3.57, "neighbours": 4, "J_meV": -0.02}, {"pair": "Ni3–Ni3", "distance_Å": 4.36, "neighbours": 4, "J_meV": -0.06}, {"pair": "Ni3–Ni3", "distance_Å": 5.04, "neighbours": 2, "J_meV": 0.18}, {"pair": "Ni3–Ni3", "distance_Å": 5.04, "neighbours": 4, "J_meV": 0.13}, {"pair": "Ni3–Ni3", "distance_Å": 5.04, "neighbours": 2, "J_meV": 0.02}, {"pair": "Ni2–Ni2", "distance_Å": 3.57, "neighbours": 4, "J_meV": 0.12}]}, "ground_state": {"method": "r²SCAN", "program": "dft", "energy_above_hull_meV_per_atom": 0, "magnetic_order": "ferromagnetic", "kind_of_order_is_decided_in_this_method": false}, "notes_on_the_results": {"notes": ["No d or f shell in it has a moment of over 0.25 μB, so the model takes the atoms with the largest moments for its spins. Such moments needn't act as rigid spins, so its temperatures may be far off.", "In this calculation it is a metal.", "All of one atom's couplings add up to: Ni2 +12.5, Ni3 +7.20 meV. The model fades them out between 12 and 24 Å, and each sum is of the faded ones, though the chief couplings are given whole. Couplings that aren't listed change these sums markedly.", "In the model this order is stable against every small turn, so no spiral, canting or other order lies lower.", "Moments this small change their size as they turn, which the model leaves out, so the temperatures may be wrong by a factor of two or more.", "The magnons are from linear spin-wave theory without anisotropy. The higher magnons would be broadened by the electrons' spin flips. The model holds these small moments at a fixed size, so its magnons may be far off.", "The response is on a k-mesh of 1,000 points, with a smearing of 0.1 eV.", "A metal's distant couplings converge slowly. In our test on 142 metals of up to 16 atoms, by the force theorem, a k-mesh 1.5 times as fine, with the couplings faded out by 36 Å, changed the mean-field temperature by a median 1%. It changed those stiffnesses and magnon speeds that we would give as values by a median 3%, and one in ten by over 14%, and it reversed the order's stability against small turns in 9 of the metals.", "The remaining notes are on the crystal's structure and ground state.", "The magnetic order is undecided, since the lowest states are too close to rank with confidence. DFT often gives a metal weak moments that the real one lacks, so this one's may not be real."]}, "run_times": {"this_property": ["r²SCAN single point (8 atoms, 192 k-points, spin-polarised, light settings): 7 s on 4 vCPUs (AMD EPYC).", "r²SCAN single point with exchange couplings (8 atoms, 1,000 k-points, spin-polarised): 18 min on 8 vCPUs (Intel Xeon).", "UppASD, classical Heisenberg Monte Carlo temperature scan with the model's ground state and spin waves (5 spins and 8,127 couplings per cell, supercells of some thousands of spins): 6.9 min on 4 vCPUs (AMD EPYC).", "Together these used 2.9 vCPU-hours."]}}